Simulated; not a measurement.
{"formula": "NpS2I2", "space_group": "C2/m", "property": "Bader charges", "method": {"name": "r²SCAN+rVV10, with Bader's analysis of the density", "program": "our DFT code", "known_error": "In our tests on over 100 crystals, our DFT code's and VASP's mean charges of an element differed by 0.01 e in the median, and by about 0.3 e at most, in perchlorates, where our DFT code's match a calculation with all the electrons."}, "notes": ["A Bader charge is not an oxidation state: in a salt it's usually smaller, and in an alloy it also counts how the atoms share the space.", "Our own script averages the atoms' charges, and gives any maximum of the density on a bond between two like atoms of a non-metal or metalloid to those atoms.", "The values leave out spin–orbit coupling.", "The remaining notes are on the crystal's structure and ground state.", "A partly filled 5f shell has several states in r²SCAN, and a calculation can end in one that is up to 0.1 eV per atom above the lowest, with another gap and another ranking of the magnetic orders.", "The ground state's moments on neptunium are the spins alone, without the orbital moments that spin–orbit coupling brings. The real moments on neptunium, and their order, may be quite different, or they may vanish.", "r²SCAN puts the filled 5f levels of neptunium too high and the empty ones too low, so the real gap may be much wider than r²SCAN's, as it was by 1.5 to 2 eV in our tests of three dioxides.", "With spin–orbit coupling a gap in r²SCAN+rVV10 is usually too narrow, so it needn't be nearer the real one than the gap without.", "r²SCAN+rVV10 can choose the wrong magnetic order, or give one to a crystal that really has none."], "caution": "The crystal's structure or ground state is in some doubt; see the notes after the results.", "structure": {"cell": {"a": 7.586, "b": 12.998, "c": 7.496, "beta": 111.23}, "sites": [["Np", "4g", 0, 0.1422, 0], ["S", "4i", 0.1098, 0, 0.2914], ["S", "4i", 0.2853, 0, 0.1381], ["I", "8j", 0.2488, 0.1854, 0.7502]], "relaxed_in": "r²SCAN+rVV10", "starting_structure": "a calculated one from the Alexandria database"}, "values": {"mean_charges_e": {"Np": 1.91, "S": -0.44, "I": -0.52}, "mean_basin_volumes_Å3": {"Np": 19.7, "S": 27.7, "I": 46.1}}, "ground_state": {"method": "r²SCAN+rVV10", "program": "our DFT code", "energy_above_hull_meV_per_atom": 11, "magnetic_order": "antiferromagnetic"}, "notes_on_the_results": {"notes": ["The basins leave out 3% of the cell, where the density is under 0.001 electrons per bohr³.", "The remaining notes are on the crystal's structure and ground state.", "In its magnetic order, a distortion shifts atoms by up to 0.02 Å, which is averaged out in the structure that is given."]}, "run_times": {"this_property": ["Our DFT code, r²SCAN+rVV10 single point with Bader charges (20 atoms, 72 k-points, spin-polarised): 7.0 min on 16 vCPUs (Intel Xeon)."]}}